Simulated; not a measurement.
{"formula": "Ta6TeSe2", "space_group": "C2/m", "property": "band gap", "method": {"name": "HSE06, without phonons or spin–orbit coupling", "program": "dft", "known_error": "In our tests HSE06 closed several narrow gaps, of up to 0.3 eV, and an optical one of 0.75 eV. A zero can also be false where the real crystal has a lower symmetry."}, "notes": ["The calculation keeps the crystal's symmetry, so it could miss a gap that needs orbitals or charges to order, or atoms to pair."], "values": {"band_gap_eV": 0.0, "band_gap_with_spin_orbit_eV": null}, "structure": {"cell": {"a": 14.404, "b": 4.783, "c": 10.486, "beta": 91.14}, "sites": [["Ta", "4i", 0.081, 0, 0.276], ["Ta", "4i", 0.084, 0, 0.576], ["Ta", "4i", 0.2487, 0, 0.428], ["Ta", "4i", 0.2526, 0, 0.7257], ["Ta", "4i", 0.4132, 0, 0.2729], ["Ta", "4i", 0.4176, 0, 0.5705], ["Te", "4i", 0.0884, 0, 0.8747], ["Se", "4i", 0.2445, 0, 0.1593], ["Se", "4i", 0.4197, 0, 0.8376]], "relaxed_in": "r²SCAN+rVV10", "starting_structure": "a calculated one from the Materials Project"}, "ground_state": {"method": "r²SCAN+rVV10", "program": "dft", "energy_above_hull_meV_per_atom": 7, "band_gap_eV": 0.0, "band_gap_with_spin_orbit_eV": 0.0, "magnetic_order": "none"}, "notes_on_the_results": {"notes": ["HSE06 with spin–orbit coupling wasn't run, since so plain a metal would have no gap with it either."]}, "run_times": {"this_property": ["HSE06 single point with band energies (18 atoms, 48 k-points, bands at 11 k-points): 50 s on 16 vCPUs (AMD EPYC 9R45).", "HSE06 single point (18 atoms, 48 k-points): 63 s on 16 vCPUs (AMD EPYC).", "Together these used 30 vCPU-minutes."]}}